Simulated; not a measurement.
{"formula": "Ti6Sn2Si", "space_group": "P-62m", "property": "optical response and colour of a metal", "method": {"name": "r²SCAN", "program": "dft", "known_error": "In our tests on 21 metals, its reflectance near 633 nm missed the measured one by 4 percentage points in the median, but by 19 to 28 in copper, TiN and AuAl₂, and in an earlier test by 38 in VN."}, "notes": ["The spectrum is that of independent particles, without local fields or spin–orbit coupling. The free electrons' damping isn't calculated, but taken as 0.1 eV. The transitions between bands are smeared by 0.1 eV, and their lifetimes, which would smooth peaks and dips, are left out.", "A reflectance is a flat surface's at normal incidence, and the colour is that of its mirror reflection in daylight. They and ε are means over polarisations. The film is free-standing and has that mean ε, and the sunlight is AM1.5G. The sphere is far smaller than the wavelength, and a value for a range is a mean over photon energy. The dip is the lowest clear local minimum from 390 to 750 nm, and its place is only rough.", "The lowest plasmon is taken as the first energy at which ε₁ rises through zero with an ε₂ under 2, or under 5 if that zero is sharp. The strongest peak of energy loss can lie far higher. Over 8 eV ε₁ often grazes zero, so the plasmon can be many eV wide, and another zero could have counted. Its energy hasn't been tested against measurement."], "values": {"unscreened_plasma_energy_of_free_electrons_eV": 2.35, "least_unscreened_plasma_energy_over_polarisations_eV": 1.41, "polarisation_of_plasmon_and_onset": "along c", "lowest_plasmon_eV": 16.96, "interband_onset_eV": null, "reflectance_percent": {"450 nm": 51, "550 nm": 45, "633 nm": 48, "650 nm": 52}, "permittivity_at_633_nm": {"ε1": -0.45, "ε2": 13}, "dip_in_reflectance": {"wavelength_nm": 600, "reflectance_percent": 43}, "interband_ε2": {"0.5 eV": 41, "0.75 eV": 55, "1 eV": 34, "1.25 eV": 36, "1.5 eV": 29, "2 eV": 13, "3 eV": 16, "5 eV": 12}, "plasmonic_quality_−ε1/ε2_at_633_nm": 0.03, "colour_CIELAB": {"L*": 73, "a*": 3, "b*": -6, "C*": 6}, "sunlight_absorbed_by_an_opaque_piece_percent": 45, "daylight_through_a_10_nm_film_percent": 30, "width_of_hyperbolic_range_eV": 0.0, "absorption_of_a_small_sphere_in_water_um2_per_um3": {"400 to 700 nm": 15, "700 to 1350 nm": 4.7}, "mean_interband_ε2_from_800_to_2500_nm": 40}, "structure": {"cell": {"a": 7.176, "c": 3.608}, "sites": [["Ti", "3f", 0.2395, 0, 0], ["Ti", "3g", 0.6195, 0, 0.5], ["Sn", "2c", "1/3", "2/3", 0], ["Si", "1b", 0, 0, 0.5]], "relaxed_in": "r²SCAN", "starting_structure": "a calculated one from the Open Quantum Materials Database"}, "ground_state": {"method": "r²SCAN", "program": "dft", "energy_above_hull_meV_per_atom": 7, "magnetic_order": "none"}, "notes_on_the_results": {"notes": ["The free electrons' plasma energy is 2.35 eV (1.4 across c and 3.5 along c). The plasmon is given for light polarised along c, where the crystal conducts best. That polarisation's ε₁ first rises through zero at 0.68 eV, but with an ε₂ of 25 that is too damped to count as a plasmon. The lowest zero that is sharp, or has little loss, is the plasmon at 16.96 eV.", "Up to 8 eV, the mean ε₂ of the transitions between bands has local peaks of 57 at 0.7 eV, 19 at 2.7 eV and 12 at 5.0 eV. For light polarised along c, the ε₂ of the transitions between bands is already over 1 at 0.3 eV, the lowest energy that is looked at, so no onset is given. A clear window, in which it stays under 1 just above the plasmon, is looked for only where the plasmon lies under 5 eV.", "At 633 nm, by axis, ε is −1.7 + 12i across c and 2.0 + 15i along c.", "Between 0.5 and 5 eV, a small sphere of it in water absorbs with its most prominent peak at 3.96 eV, where its cross-section for each volume is 47 μm² per μm³ and ε is −1.1 + 7.8i for the polarisation that absorbs most. The sphere's plasmon needs ε₁ near −3.5 and a small ε₂.", "From 1.27 eV to 1.66 eV, ε₁ is negative for one polarisation and positive for another, and that is the widest of several such stretches. But to count as hyperbolic it has to be larger in size than ε₂ in both, and no such range is 0.05 eV wide. Within that stretch it comes nearest at 1.55 eV, where ε is −4.3 + 28i across c and 4.0 + 26i along c."]}, "run_times": {"this_property": ["r²SCAN single point with independent-particle optics (9 atoms, 432 k-points, 78 empty bands): 23 min on 4 vCPUs (AMD EPYC)."]}}